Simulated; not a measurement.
{"formula": "RaMg2OsH8", "space_group": "P4_2/mmc", "property": "electric field gradients and quadrupole couplings", "method": {"name": "r²SCAN", "program": "dft", "known_error": "These runs use's own PAW data, which differ from the ground state's."}, "notes": ["The gradients are for atoms at rest. Vzz is the tensor's principal value of largest size. A coupling is the size of eQVzz/h, for the isotope's tabulated quadrupole moment Q (Stone, IAEA, INDC(NDS)-0833, 2021). A site's number counts its element's sites in the structure's order.", "Spin–orbit coupling is left out, which can move the gradients at and beside Os. In our tests it moved some heavy elements' by next to nothing, and Bi's in Bi₂Se₃ by over half.", "We haven't compared a gradient at Ra and Os with measurement, so the known error doesn't cover it.", "Our tests had no ²H.", "The remaining notes are on the crystal's structure and ground state.", "Nearly all the compounds of Ra from which the hull is built are copies of like elements' compounds, so a missing competing phase is likelier than usual.", "The gap in r²SCAN is typically 20 to 30% too narrow, by our tests.", "With spin–orbit coupling a gap in r²SCAN is usually too narrow, so it needn't be nearer the real one than the gap without."], "caution": "Some of these results are doubtful; see the notes after them.", "structure": {"cell": {"a": 5.031, "c": 10.917}, "sites": [["Ra", "2c", 0, 0.5, 0], ["Mg", "4i", 0, 0.5, 0.3599], ["Os", "2e", 0, 0, 0.25], ["H", "4g", 0, 0, 0.0953], ["H", "4k", 0.2444, 0.5, 0.5], ["H", "8n", 0.2409, 0.2409, 0.25]], "relaxed_in": "r²SCAN", "starting_structure": "a guess, made by putting other elements into another crystal's structure, with its cell estimated from like compounds, by learned potentials and a fit to DFT's volumes"}, "values": {"sites": {"Ra": {"Vzz_1e21_V_per_m2": -21.5, "asymmetry": 0.1}, "Mg": {"Vzz_1e21_V_per_m2": 1.42, "asymmetry": 0.32, "isotope": "25Mg", "quadrupole_coupling_size_MHz": 6.85, "highest_NQR_line_MHz": 2.02}, "Os": {"Vzz_1e21_V_per_m2": -16.6, "asymmetry": 0.0, "Vzz_axis": "along c (towards a neighbouring H)", "isotope": "189Os", "quadrupole_coupling_size_MHz": 345, "highest_NQR_line_MHz": 173}, "H1": {"Vzz_1e21_V_per_m2": 1.19, "asymmetry": 0.2, "isotope": "2H", "quadrupole_coupling_size_MHz": 0.082, "highest_NQR_line_MHz": 0.066}, "H2": {"Vzz_1e21_V_per_m2": 0.21, "asymmetry": 0.83, "isotope": "2H", "quadrupole_coupling_size_MHz": 0.015, "highest_NQR_line_MHz": 0.014}, "H3": {"Vzz_1e21_V_per_m2": 1.01, "asymmetry": 0.42, "isotope": "2H", "quadrupole_coupling_size_MHz": 0.07, "highest_NQR_line_MHz": 0.059}}}, "ground_state": {"method": "r²SCAN", "program": "dft", "energy_above_hull_meV_per_atom": 0, "magnetic_order": "none"}, "notes_on_the_results": {"notes": ["By Löwdin's projections in the DFT code, Os's d orbitals hold 7.51 electrons, and dxy + dx²−y² − (dxz + dyz)/2 − dz² is −0.05, with z along the axis of Vzz. These counts move charge from anions to cations, so they compare only between sites with like neighbours, and to about 0.03 electron. A positive imbalance makes Vzz more positive, but uneven p orbitals, which aren't counted, often outweigh it.", "Where the asymmetry is near 1, Vzz's sign and axis say little."]}, "run_times": {"this_property": ["r²SCAN single point with electric field gradients (24 atoms, 144 k-points): 31 s on 4 vCPUs (Intel Xeon).", "r²SCAN single point (24 atoms, 144 k-points): 40 s on 4 vCPUs (Intel Xeon).", "Together these used 4.7 vCPU-minutes."]}}